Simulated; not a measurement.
{"formula": "Ta3B4", "space_group": "Immm", "property": "electric field gradients and quadrupole couplings", "method": {"name": "r²SCAN", "program": "dft", "known_error": "In our tests on 74 crystals, 83 quadrupole couplings of various elements lay typically 10% from the measured ones, and within 25% four times in five, though small ones can be far off."}, "notes": ["The gradients are for atoms at rest. Vzz is the tensor's principal value of largest size. A coupling is the size of eQVzz/h, for the isotope's tabulated quadrupole moment Q (Stone, IAEA, INDC(NDS)-0833, 2021). A site's number counts its element's sites in the structure's order.", "Spin–orbit coupling is left out, which can move the gradients at and beside Ta. In our tests it moved some heavy elements' by next to nothing, and Bi's in Bi₂Se₃ by over half."], "caution": "Some of these results are doubtful; see the notes after them.", "structure": {"cell": {"a": 3.134, "b": 3.288, "c": 13.997}, "sites": [["Ta", "2a", 0, 0, 0], ["Ta", "4j", 0.5, 0, 0.1851], ["B", "4i", 0, 0, 0.4359], ["B", "4j", 0.5, 0, 0.3663]], "relaxed_in": "r²SCAN", "starting_structure": "a measured one from the Crystallography Open Database"}, "values": {"sites": {"Ta1": {"Vzz_1e21_V_per_m2": 11.0, "asymmetry": 0.96, "isotope": "181Ta", "quadrupole_coupling_size_MHz": 841, "highest_NQR_line_MHz": 162}, "Ta2": {"Vzz_1e21_V_per_m2": 4.0, "asymmetry": 0.86, "isotope": "181Ta", "quadrupole_coupling_size_MHz": 307, "highest_NQR_line_MHz": 60.5}, "B1": {"Vzz_1e21_V_per_m2": 0.34, "asymmetry": 0.14, "Vzz_axis": "along a", "isotope": "11B", "quadrupole_coupling_size_MHz": 0.33, "highest_NQR_line_MHz": 0.166}, "B2": {"Vzz_1e21_V_per_m2": -0.29, "asymmetry": 0.23, "Vzz_axis": "along b", "isotope": "11B", "quadrupole_coupling_size_MHz": 0.289, "highest_NQR_line_MHz": 0.146}}}, "ground_state": {"method": "r²SCAN", "program": "dft", "energy_above_hull_meV_per_atom": 0, "magnetic_order": "none"}, "notes_on_the_results": {"notes": ["By Löwdin's projections, B1's p orbital along the axis of Vzz holds 0.83 electrons, and the two across it 0.90 each on average; B2's p orbital along the axis of Vzz holds 0.94 electrons, and the two across it 0.86 each on average. These counts move charge from anions to cations, so they compare only between sites with like neighbours, and to about 0.03 electron. So small an imbalance says little about the gradient.", "At Ta1 and Ta2, a coarser mesh of k-points may change the gradient by up to a quarter, or by 0.04 × 10²¹ V/m² where it is small.", "Where the asymmetry is near 1, Vzz's sign and axis say little."]}, "run_times": {"this_property": ["r²SCAN single point with electric field gradients, 2 runs (7 atoms): 5 s (2,700 k-points) and 12 s (5,400 k-points) on 16 vCPUs (AMD EPYC).", "r²SCAN single point (7 atoms, 1,296 k-points): 13 s on 4 vCPUs (AMD EPYC).", "Together these used 5.4 vCPU-minutes."]}}